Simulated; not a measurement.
{"formula": "Cs3Fe2Cl9", "space_group": "P-3m1", "property": "band gap and magnetic moments under pressure", "method": {"name": "r²SCAN+U+rVV10 (U = 2.5 eV on Fe), from cells of slightly less and more volume with the shape and atoms relaxed, at 0 K", "program": "dft", "known_error": "In our tests of r²SCAN on nine mostly stiff crystals without moments, the gap's dE/d ln V was on average 1.0 eV from the measured one and its dE/dP 7 meV per GPa, though a soft crystal's error per GPa can be many times that, and those tests say nothing of a magnet's slopes."}, "notes": ["The remaining notes are on the crystal's structure and ground state.", "A real form can lie above another if it is made at high pressure or temperature. DFT can also misrank two forms, as r²SCAN puts rutile above anatase, and hcp Co above bcc.", "In our tests on five chlorides and bromides, the gap in r²SCAN with a U was up to 1.5 eV too narrow.", "r²SCAN+U+rVV10 can choose the wrong magnetic order, or give one to a crystal that really has none."], "caution": "Some of these results are doubtful; see the notes after them.", "structure": {"cell": {"a": 7.1, "c": 8.819}, "sites": [["Cs", "1a", 0, 0, 0], ["Cs", "2d", "1/3", "2/3", 0.3394], ["Fe", "2d", "1/3", "2/3", 0.8194], ["Cl", "3e", 0.5, 0, 0], ["Cl", "6i", 0.1747, 0.8253, 0.684]], "relaxed_in": "r²SCAN+U+rVV10 (U = 2.5 eV on Fe)", "starting_structure": "a calculated one from the Materials Project"}, "values": {"gap_slope_with_pressure_meV_per_GPa": -9.3, "gap_slope_with_log_volume_eV": 0.2, "least_direct_gap_slope_with_log_volume_eV": null, "log_moment_slope_with_log_volume": 0.04, "hydrostatic_bulk_modulus_GPa": 21.2}, "ground_state": {"method": "r²SCAN+U+rVV10", "program": "dft", "energy_above_hull_meV_per_atom": 29, "band_gap_eV": 2.24, "magnetic_order": "antiferromagnetic"}, "notes_on_the_results": {"notes": ["With 2% less and more volume (steps of 0.02 in ln V), and the shape and atoms relaxed, in the same magnetic order, the pressure changes by +0.45 and −0.40 GPa, which is a bulk modulus of 21.2 GPa. Each 1% of volume changes a by 0.29% and c by 0.41%.", "The r²SCAN+U+rVV10 gap changes by −5 meV when squeezed and by +2 meV when stretched, so dE/d ln V is 0.20 eV and dE/dP is −9.3 meV per GPa. The two sides differ, so that slope is rough.", "The least direct gap changes by −11 meV when squeezed and by +2 meV when stretched. Those make no single slope. The squeezed side alone gives a dE/d ln V of 0.54 eV and the stretched side 0.12, and neither counts as a result.", "The integral of the spin density's size, which is 0.69 μB per atom, changes by −0.08% when squeezed and by +0.08% when stretched, so d ln m/d ln V is 0.04.", "A slope of under 1 eV in the volume is within the method's error, so even its sign is unsure.", "The remaining notes are on the crystal's structure and ground state.", "The crystal lies 29 meV per atom above another structure of this formula, a measured one (COD 4031468) in space group P6_3/mmc."]}, "run_times": {"this_property": ["r²SCAN+U+rVV10 relaxation in a fixed cell, 5 runs (14 atoms, 135 k-points, spin-polarised): from 17 s (1 step) to 50 s (5 steps) on 16 vCPUs (AMD EPYC), summing to 2.8 min.", "r²SCAN+U+rVV10 single point with band energies, 3 runs (14 atoms, 135 k-points, bands at 22 k-points, spin-polarised): 19 to 24 s each on 16 vCPUs (AMD EPYC), summing to 65 s.", "Together these used 62 vCPU-minutes."]}}